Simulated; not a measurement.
{"formula": "InSeS", "space_group": "P2_1/c", "property": "lattice thermal conductivity", "of": {"temperature_K": 300}, "method": {"name": "the phonons' Boltzmann equation with three-phonon, four-phonon and isotope scattering, and wave-like tunnelling between branches, on forces from r²SCAN+rVV10", "program": "The DFT code, phono3py 4.13 and FourPhonon 1.3, with our own scripts for the force constants", "known_error": "In our test of r²SCAN near 300 K on 44 crystals that are bonded in three dimensions, it lay typically 13% above single crystals' measured values and 50% above polycrystals', and one in ten was off by a factor of 2."}, "notes": ["Se and S are ordered here on sites with like surroundings, over which a real sample may mix them at random. The conductivity is the ordered model's. Scattering by disorder is left out, so the disordered alloy's may be several times lower, above all where it mixes unlike masses.", "The conductivity is a mean over directions, for the perfect lattice as it is at 0 K, whether or not that survives to this temperature.", "The force constants were fitted to the forces in 118 randomly displaced supercells, with Born charges found by perturbation theory with r²SCAN.", "The strongest bonds set the cubic forces' share, which says little of a loosely held atom.", "The carriers' medians are weighted by the heat that each mode carries, and that of the free path needn't be the product of the other two. These medians follow whichever modes still carry the heat, so more scattering can raise them.", "Branches are counted from the lowest at each wavevector.", "The phonons' mesh has 693 wavevectors, and a listed mode's share of the heat is that of all its equivalent wavevectors together. The modes nearest Γ also stand for the longer waves that the mesh misses, so their shares, and those of the lowest frequencies, depend on the mesh.", "Tunnelling between branches is in the conductivity, and is left out of the shares of the heat and of the medians.", "The grains' walls are taken to scatter every phonon. The values by axis within one grain have the bulk crystal's tunnelling.", "Wavevectors q are in the reciprocal axes of the conventional cell.", "The remaining notes are on the crystal's structure and ground state.", "The gap in r²SCAN+rVV10 is typically 20 to 30% too narrow, by our tests."], "values": {"conductivity_W_per_m_K": 2.1, "conductivity_by_axis_W_per_m_K": {"a": 2.6, "b": 1.4, "c": 2.4}, "principal_conductivities_W_per_m_K": [1.4, 2.3, 2.6], "isotopically_pure_conductivity_W_per_m_K": 2.1, "conductivity_in_100_nm_grains_W_per_m_K": 1.5, "conductivity_by_axis_within_one_100_nm_grain_W_per_m_K": {"a": 1.7, "b": 1.0, "c": 1.6}, "frequency_below_which_heat_is_carried_in_100_nm_grains_cm-1": {"50%": 42, "90%": 102}, "percent_of_heat_by_the_lowest_three_branches_in_100_nm_grains": 57, "lattice_thermal_diffusivity_mm2_per_s": 1.4, "isochoric_heat_capacity_MJ_per_m3_K": 1.5, "heat_carriers": {"median_free_path_nm": 32, "median_speed_km_per_s": 1.7, "median_lifetime_ps": 17, "percent_of_heat_capacity_that_carries_half_the_heat": 0.86}, "frequency_below_which_heat_is_carried_cm-1": {"50%": 32, "90%": 83}, "percent_of_heat_by_frequency_cm-1": {"0 to 20": 24, "20 to 40": 38, "40 to 60": 17, "60 to 80": 10, "80 to 100": 4, "100 to 120": 2, "over 120": 5}, "percent_of_heat_by_branch": {"1": 19, "2": 28, "3": 23, "4": 5, "5": 4, "6": 3, "7 to 36": 18}, "modes_that_carry_the_most_heat": [{"branch": 3, "at": "q = (1/11, 0, 0)", "equivalent_wavevectors": 2, "frequency_cm-1": 20, "speed_km_per_s": 3.4, "lifetime_ps": 97, "percent_of_heat": 4.1}, {"branch": 3, "at": "q = (0, 0, 1/9)", "equivalent_wavevectors": 2, "frequency_cm-1": 23, "speed_km_per_s": 4.1, "lifetime_ps": 41, "percent_of_heat": 2.4}, {"branch": 3, "at": "q = (1/11, 1/7, 0)", "equivalent_wavevectors": 4, "frequency_cm-1": 26, "speed_km_per_s": 3.1, "lifetime_ps": 40, "percent_of_heat": 2.3}, {"branch": 1, "at": "q = (1/11, 0, 0)", "equivalent_wavevectors": 2, "frequency_cm-1": 10, "speed_km_per_s": 2.0, "lifetime_ps": 150, "percent_of_heat": 2.2}, {"branch": 2, "at": "q = (1/11, 0, −1/9)", "equivalent_wavevectors": 2, "frequency_cm-1": 18, "speed_km_per_s": 2.3, "lifetime_ps": 110, "percent_of_heat": 1.8}, {"branch": 2, "at": "q = (1/11, 1/7, −1/9)", "equivalent_wavevectors": 4, "frequency_cm-1": 20, "speed_km_per_s": 2.1, "lifetime_ps": 67, "percent_of_heat": 1.7}, {"branch": 3, "at": "q = (0, 1/7, 0)", "equivalent_wavevectors": 2, "frequency_cm-1": 17, "speed_km_per_s": 3.1, "lifetime_ps": 51, "percent_of_heat": 1.7}, {"branch": 2, "at": "q = (0, 0, 1/9)", "equivalent_wavevectors": 2, "frequency_cm-1": 10, "speed_km_per_s": 1.8, "lifetime_ps": 140, "percent_of_heat": 1.7}], "heat_capacity_weighted_anharmonic_linewidth_percent_of_frequency": 2.7, "cubic_forces_at_classical_thermal_displacements_percent_of_harmonic": 19, "four_phonon_percent_of_heat_carrying_phonons_scattering": 9, "tunnelling_percent_of_conductivity": 6}, "structure": {"cell": {"a": 5.402, "b": 8.576, "c": 6.69, "beta": 91.77}, "sites": [["In", "4e", 0.0271, 0.0781, 0.2452], ["Se", "4e", 0.3508, 0.5966, 0.5383], ["S", "4e", 0.1678, 0.1604, 0.5877]], "relaxed_in": "r²SCAN+rVV10", "starting_structure": "a calculated one from the Alexandria database"}, "ground_state": {"method": "r²SCAN+rVV10", "program": "dft", "energy_above_hull_meV_per_atom": 94, "magnetic_order": "none"}, "notes_on_the_results": {"notes": ["The direction of the lowest principal value lies along b.", "The conductivity would be 10% higher without four-phonon scattering, and 1% lower in the relaxation-time approximation.", "Our own correction for the longest sound waves, which phono3py's mesh samples poorly, gives 13% of the conductivity.", "Tunnelling isn't calculated again for the mean values without four-phonon scattering, with one isotope of each element and in grains, but is held at 0.12 W/(m K).", "By the fitted force constants, the lowest optical mode at Γ is 43 cm⁻¹, with 55% of its kinetic energy on In and 38% on Se; and the lowest mode of the waves that double the cell, at q = (0, 1/2, 0), is 30 cm⁻¹, with 49% of its kinetic energy on In, 38% on Se and 13% on S. Under 40 cm⁻¹ the fit can be off by tens of cm⁻¹, and can hide a weak instability.", "A separate calculation of its harmonic spectrum, by frozen waves, found no imaginary mode at its own wavevectors."]}, "run_times": {"this_property": ["Drawing of randomly displaced supercells: 2 s on 4 vCPUs (Intel Xeon).", "r²SCAN+rVV10 single point, 122 runs: from 8 s (36 atoms, 6 k-points) to 40 s (60 atoms, 2×2×2 k-mesh) on 16 vCPUs (AMD EPYC), summing to 37 min.", "r²SCAN DFPT permittivity and Born charges with their ground state (12 atoms, 48 k-points, further k-points of its own for the field's response): 29 s on 16 vCPUs (AMD EPYC).", "phono3py and FourPhonon, phonon Boltzmann transport with three-phonon scattering and randomly sampled four-phonon processes, after a fit of force constants to given forces (12 atoms, 693 three-phonon q-points): 4.0 min on 16 vCPUs (AMD EPYC).", "Together these used 11 vCPU-hours."]}}